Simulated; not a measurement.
{"formula": "RbNaS", "space_group": "P4/nmm", "property": "surface energy and band edges", "of": {"face": "(1 0 0)", "termination": "RbNaS, with RbNaS at 2.33 Å beneath it as cut"}, "method": {"name": "r²SCAN+rVV10 on a slab, with HSE06 for the band edges that are marked so", "program": "dft", "known_error": "In our tests on ten faces, ionisation energies were on average 0.4 eV off in HSE06 and 0.8 in r²SCAN, and up to 1.1 and 1.7 too low (MgO), and seven faces' affinities 0.3 and 0.4 eV off on average, and up to 0.9 and 1.2; the surface energy is untested."}, "notes": ["The band edges are the crystal's own, and leave out the face's states in the gap.", "The cut breaks 11.4 Rb–S (3.47 Å) and 5.7 Na–S (2.80 Å) bonds per nm², for the two new faces together.", "The slab is bare and stoichiometric. A learned potential (PET-OMat) chose its cut and starting positions, from which r²SCAN+rVV10 relaxed it, with its middle held. A reconstruction may have been missed.", "The remaining notes are on the crystal's structure and ground state.", "The gap in r²SCAN+rVV10 is typically 20 to 30% too narrow, by our tests."], "caution": "Some of these results are doubtful; see the notes after them.", "values": {"surface_energy_J_per_m2": 0.49, "ionisation_energy_eV": 4.0, "electron_affinity_eV": 1.02, "ionisation_energy_hse06_eV": 4.35, "electron_affinity_hse06_eV": 0.88, "gap_at_face_eV": 2.46, "filled_surface_states_above_valence_top_eV": 0.17, "empty_surface_states_below_conduction_bottom_eV": 0.35, "tensile_surface_stress_averaged_over_directions_N_per_m": -0.1, "outer_atoms_move_out_from_slab_middle_A": {"Rb": -0.05, "Na": 0.07, "S": -0.21}}, "structure": {"origin_choice": 2, "cell": {"a": 4.664, "c": 7.508}, "sites": [["Rb", "2c", 0.25, 0.25, 0.3509], ["Na", "2a", 0.75, 0.25, 0], ["S", "2c", 0.25, 0.25, 0.7943]], "relaxed_in": "r²SCAN+rVV10", "starting_structure": "a measured one from the Crystallography Open Database", "slab": {"atoms": 30, "thickness_A": 23.3, "surface_cell": {"a": 4.66, "b": 7.51, "gamma": 90.0}}}, "ground_state": {"method": "r²SCAN+rVV10", "program": "dft", "energy_above_hull_meV_per_atom": 0, "magnetic_order": "none"}, "notes_on_the_results": {"notes": ["The lowest of the face's empty states lies only 1.37 eV under the vacuum level, and so may reach well outside the face.", "Another cut of this face gives 0.53 J/m².", "The remaining notes are on the crystal's structure and ground state.", "Learned potentials relaxed some other structures of this formula and put them higher, and DFT didn't calculate them, so one may still be lower."]}, "run_times": {"this_property": ["The learned potential PET-OMat, first guess at the structure, which DFT may not use (6 atoms): 13 s on 4 vCPUs (AMD EPYC).", "The learned potential PET-OMat, screening and relaxations of candidate slabs, 3 runs (at most 128 atoms): from 37 s (1 face) to 2.6 min (12 faces) on 16 vCPUs, summing to 4.0 min.", "r²SCAN+rVV10 relaxation in a fixed cell (12 atoms, 16 k-points, cell with vacuum, 3 steps): 12 s on 4 vCPUs (Intel Xeon).", "r²SCAN+rVV10 relaxation in a fixed cell, 7 runs (cell with vacuum): from 11 s (18 atoms, 16 k-points, 2 steps) to 75 s (60 atoms, 8 k-points, 5 steps) on 16 vCPUs, summing to 3.0 min.", "r²SCAN+rVV10 single point, 11 runs: from 6 s (6 atoms, 100 k-points) to 40 s (36 atoms, 3 k-points, cell with vacuum) on 4 vCPUs (Intel Xeon), summing to 2.7 min.", "r²SCAN+rVV10 single point, 5 runs (cell with vacuum): from 6 s (30 atoms, 15 k-points) to 60 s (60 atoms, 10 k-points) on 16 vCPUs, summing to 2.2 min.", "r²SCAN+rVV10 single point with band energies, 4 runs (cell with vacuum): from 6 s (18 atoms, 25 k-points, bands at 17 k-points) to 55 s (36 atoms, 15 k-points, bands at 22 k-points) on 16 vCPUs, summing to 2.2 min.", "r²SCAN+rVV10 single point with band energies (6 atoms, 75 k-points, bands at 1 k-point): 6 s on 4 vCPUs (Intel Xeon).", "HSE06 single point with band energies (6 atoms, 75 k-points, bands at 1 k-point): 13 s on 16 vCPUs (Intel Xeon).", "HSE06 single point, 4 runs (cell with vacuum): from 9 s (12 atoms, 9 k-points) to 73 s (24 atoms, 6 k-points) on 16 vCPUs, summing to 2.5 min.", "Together these used 4.0 vCPU-hours.", "These runs were for 4 cuts of its faces together."]}}